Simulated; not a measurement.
{"subject": "Segregation of Bi to the coincidence interface of Cu(111) with Ru(0001)", "series": ["Guests at the coincidence interface of Cu(111) with Ru(0001), in which the guest changes", "Bi at the interfaces of Cu (fcc), in which the other material or the faces that meet changes"], "method": "Plane-wave PAW r²SCAN, at a cutoff of 450 eV, with no spin–orbit coupling, zero-point energy or entropy. The periodic cell has 139 sites and one guest for every 0.72 nm² of the interface, 9.1 Å from its images. Its size is fixed, and its second interface, whose atoms are held, is 14.7 Å away across the Cu. The learned potential PET-MAD proposed forms at the interface from 25 starts. r²SCAN relaxed 7 of those forms, mostly the likeliest to be lowest. The perfect crystal, in a cell of 108 sites, was searched likewise. The starts had the guest both on sites and in holes, and an atom that it replaces goes to the perfect crystal. A guest beside a vacancy wasn't tried, and a large one may lie lower there. Nor was it tried on the sites of the Ru or inside that, where it may lie lower. Relaxations ran to 0.015 eV/Å, looser than the program's default, on 6 k-points with a Gaussian smearing of 0.25 eV. Each energy is a single point on 35 k-points, at a smearing of 0.15 eV, with a search for lower electronic states, extrapolated to no smearing. In those the program solves a few k-points and interpolates to the rest, which isn't its default, and the search's trials take a coarser mesh. The other cells' meshes are about as dense. The other methods are such single points on r²SCAN's lowest structures, scaled to their own volume of Cu: PBEsol (360 eV, lengths × 0.9964) and RPBE (360 eV, lengths × 1.0269). Neighbours are an element's atoms up to 1.25 times as far as its nearest. A segregation energy is a form's energy less that of the guest's lowest form in the perfect crystal, so a negative one means that the interface binds it. Whether the guest would dissolve or precipitate isn't tested.", "known_errors": "In our tests on 6 cases at interfaces, twice the area moved the lowest segregation energy by 0.04 eV on average (8% of the mean size, and at most 0.11 eV), and the change in the work of separation by 0.07 eV on average (8% of the mean size, and at most 0.18 eV). Harder searches on other potentials found a form over 0.05 eV lower, in the bulk or at the interface, in none of 20 random cases, and on the faces in 4 of 20. None of those tests had a compound wire or SiO2. ", "lab_check": "Too few measurements could be compared to pass or fail our segregation energies at interfaces. Against the only one, a loosely measured enthalpy at Al's interface with Al₂O₃, r²SCAN bound the guest too weakly, by 57% of the measured size.", "clean_interface": {"method": "r²SCAN", "surface_cells_of_wire_and_partner": [13, 12], "angle_between_their_shortest_lattice_vectors_deg": 16.1, "wire_strain_percent": 0, "partner_principal_strains_percent": [-2.7, -2.7], "wire_thickness_A": 14.7, "partner_thickness_A": 8.7, "wire_atoms_in_a_full_layer": 13, "wire_atoms_added_at_the_interface": 0, "wires_outer_layers": [{"atoms": 13, "spacing_from_the_partners_first_layer_A": 2.29}], "pairs_across_the_interface": {"Cu-Ru": {"shortest_A": 2.47, "within_3.34_A": {"pairs_per_nm2": 58.4, "mean_A": 2.85}}}, "work_of_separation_J_m2": 3.27, "work_of_parting_one_layer_within_the_wire_J_m2": 3.22, "found_by": "learned potentials' searches over translations and the number of the wire's atoms, with the lowest forms relaxed in r²SCAN. The orientation and termination were chosen, and the interface was kept sharp."}, "in_the_perfect_crystal": [{"form": "in place of Cu", "r²SCAN": {"site_without_the_guest": {"neighbours": "12 Cu at a mean 2.53 Å", "Voronoi_volume_A3": 11.4}, "guest_to_neighbours_A": {"Cu": [2.67, 2.67, 2.67, 2.67, 2.67, 2.67, 2.67, 2.67, 2.67, 2.67, 2.67, 2.67]}, "guest_Voronoi_volume_A3": 13.4, "largest_move_of_the_host_A": 0.14, "guest_Bader_charge_e": 0.14}}], "at_the_interface": [{"form": "in place of Cu, 1.2 Å from the plane (the roomiest site)", "such_places_per_nm2": 4.17, "r²SCAN": {"site_without_the_guest": {"neighbours": "9 Cu at a mean 2.52 Å and 1 Ru at a mean 2.47 Å", "Voronoi_volume_A3": 12.2}, "guest_to_neighbours_A": {"Ru": [2.57, 3.21], "Cu": [2.6, 2.61, 2.65, 2.65, 2.66, 2.7, 2.7, 2.72, 2.74]}, "guest_Voronoi_volume_A3": 14.3, "largest_move_of_the_host_A": 0.24, "guest_Bader_charge_e": 0.26, "segregation_energy_eV": -0.39}}, {"form": "in place of Cu, 1.1 Å from the plane", "such_places_per_nm2": 4.17, "r²SCAN": {"site_without_the_guest": {"neighbours": "9 Cu at a mean 2.54 Å and 3 Ru at a mean 2.73 Å", "Voronoi_volume_A3": 12.2}, "guest_to_neighbours_A": {"Cu": [2.56, 2.64, 2.66, 2.67, 2.69, 2.7, 2.7, 2.71, 2.72], "Ru": [2.67, 2.84, 2.93]}, "guest_Voronoi_volume_A3": 14.0, "largest_move_of_the_host_A": 0.19, "guest_Bader_charge_e": 0.2, "segregation_energy_eV": -0.39}}, {"form": "in place of Cu, 1.1 Å from the plane", "such_places_per_nm2": 4.17, "r²SCAN": {"site_without_the_guest": {"neighbours": "9 Cu at a mean 2.53 Å and 3 Ru at a mean 2.80 Å", "Voronoi_volume_A3": 12.2}, "guest_to_neighbours_A": {"Cu": [2.58, 2.6, 2.64, 2.64, 2.67, 2.68, 2.73, 2.73, 2.78], "Ru": [2.6, 2.94, 3.16]}, "guest_Voronoi_volume_A3": 14.1, "largest_move_of_the_host_A": 0.27, "guest_Bader_charge_e": 0.22, "segregation_energy_eV": -0.35}}, {"form": "in place of Cu, 1.1 Å from the plane", "such_places_per_nm2": 4.17, "r²SCAN": {"site_without_the_guest": {"neighbours": "9 Cu at a mean 2.54 Å and 3 Ru at a mean 2.81 Å", "Voronoi_volume_A3": 12.2}, "guest_to_neighbours_A": {"Cu": [2.56, 2.59, 2.63, 2.65, 2.69, 2.7, 2.7, 2.73, 2.75], "Ru": [2.66, 2.78, 3.25, 3.28]}, "guest_Voronoi_volume_A3": 13.9, "largest_move_of_the_host_A": 0.22, "guest_Bader_charge_e": 0.21, "segregation_energy_eV": -0.32}}, {"form": "in place of Cu, 1.1 Å from the plane", "such_places_per_nm2": 1.39, "r²SCAN": {"site_without_the_guest": {"neighbours": "9 Cu at a mean 2.54 Å and 3 Ru at a mean 2.68 Å", "Voronoi_volume_A3": 12.0}, "guest_to_neighbours_A": {"Cu": [2.61, 2.62, 2.62, 2.69, 2.69, 2.69, 2.7, 2.7, 2.7], "Ru": [2.76, 2.77, 2.79]}, "guest_Voronoi_volume_A3": 13.8, "largest_move_of_the_host_A": 0.19, "guest_Bader_charge_e": 0.18, "segregation_energy_eV": -0.3}}, {"form": "in place of Cu, 3.2 Å from the plane", "such_places_per_nm2": 4.17, "r²SCAN": {"site_without_the_guest": {"neighbours": "12 Cu at a mean 2.54 Å", "Voronoi_volume_A3": 11.5}, "guest_to_neighbours_A": {"Cu": [2.62, 2.64, 2.64, 2.65, 2.65, 2.66, 2.68, 2.68, 2.69, 2.7, 2.7, 2.71]}, "guest_Voronoi_volume_A3": 13.4, "largest_move_of_the_host_A": 0.19, "guest_Bader_charge_e": 0.15, "segregation_energy_eV": -0.04}}, {"form": "in place of Cu, 3.3 Å from the plane (the tightest site)", "such_places_per_nm2": 1.39, "r²SCAN": {"site_without_the_guest": {"neighbours": "12 Cu at a mean 2.52 Å", "Voronoi_volume_A3": 11.3}, "guest_to_neighbours_A": {"Cu": [2.65, 2.65, 2.65, 2.65, 2.65, 2.65, 2.65, 2.66, 2.66, 2.67, 2.67, 2.67]}, "guest_Voronoi_volume_A3": 13.2, "largest_move_of_the_host_A": 0.18, "guest_Bader_charge_e": 0.15, "segregation_energy_eV": 0.13}}], "lowest_form": {"segregation_energy_eV": {"r²SCAN": -0.39, "PBEsol": -0.4, "RPBE": -0.48}, "agreement": "The methods agree on the sign. In r²SCAN, PBEsol and RPBE the interface binds the guest. They span 0.09 eV, or 19% of the largest."}, "cohesion": {"method": "The cell is parted between its two materials by 13 Å of vacuum, with a dipole correction, and relaxed. The change in the work of separation is the guest's energy on the faces less that in its lowest form at the interface (Rice and Wang's measure), so a positive one strengthens it and a negative one embrittles it. This is ideal brittle parting, with no plasticity, and it matters only as far as the guest gathers there. r²SCAN relaxed 6 of the potential's forms on the faces. The two materials stay joined at the cell's second interface.", "lab_check": "This sort missed its lab check, of the sign of a guest's effect on adhesion. With the guest in the lowest form that counted on either face, r²SCAN (in some cases r²SCAN+rVV10) had the right sign in 12 of 13 cases where it lowers a measured adhesion, and in 6 of 11 where it raises one (3 of 11 before we found values on oxides' faces unsound, and stopped counting them). With the guest kept on the wire's face those were 9 of 13 and 9 of 11. Most of the measurements are loose, and a bare face can be far more reactive than a real one.", "doubts": ["Some of these results are doubtful; see the notes after them."], "with_the_guest_on_the_face_of_the_wire": {"form": "in place of Cu, 1.0 Å beyond the outermost plane of the face of Cu", "r²SCAN": {"site_without_the_guest": {"neighbours": "9 Cu at a mean 2.52 Å"}, "guest_off_that_site_A": 1.01, "guest_to_neighbours_A": {"Cu": [2.75, 2.75, 2.75, 2.75, 2.75, 2.75, 3.35, 3.35, 3.36]}, "largest_move_of_the_host_A": 0.07, "guest_Bader_charge_e": 0.07, "change_in_work_function_eV": -0.29, "segregation_energy_eV": -2.78}, "change_in_work_of_separation_eV_per_guest": {"r²SCAN": -2.39, "PBEsol": -2.21, "RPBE": -1.77}, "at_this_coverage": {"r²SCAN": {"J_m2": -0.53, "percent_of_the_clean_work": -16.3}}, "agreement": "The methods agree on the sign. In r²SCAN, PBEsol and RPBE it lowers the work of this parting, which isn't the easiest. They span 0.62 eV, or 26% of the largest."}, "with_the_guest_on_the_face_of_the_other_material": {"form": "added, 2.2 Å beyond the outermost plane of the face of Ru", "r²SCAN": {"guest_to_neighbours_A": {"Ru": [2.72, 2.73, 2.73]}, "largest_move_of_the_host_A": 0.07, "guest_Bader_charge_e": 0.25, "change_in_work_function_eV": -0.46, "segregation_energy_eV": -3.37}, "change_in_work_of_separation_eV_per_guest": {"r²SCAN": -2.98, "PBEsol": -2.77, "RPBE": -2.49}, "at_this_coverage": {"r²SCAN": {"J_m2": -0.66, "percent_of_the_clean_work": -20.3}}, "agreement": "The methods agree on the sign. In r²SCAN, PBEsol and RPBE it lowers the work of separation of the interface. They span 0.49 eV, or 16% of the largest."}, "notes_on_the_results": {"doubts": ["The clean Cu parts more easily within itself, so this isn't where the joint would break, and its own atoms may also gain by staying on the other face."]}}, "structure": {"about": "The lowest form at the interface, relaxed in r²SCAN, in Å, from the guest outwards. The interface is normal to z.", "cell": [[8.849, 2.189, 0.0], [-6.32, 6.568, 0.0], [0.0, 0.0, 23.36]], "atoms": "Bi 0.00 0.00 0.00; Ru -0.33 0.45 2.51; Cu 1.36 -2.22 0.06; Cu -0.09 -1.47 -2.16; Cu 2.64 0.23 -0.02; Cu -1.39 -2.25 0.08; Cu 1.24 0.88 -2.18; Cu 1.14 2.45 -0.09; Cu -1.41 0.85 -2.14; Cu -1.48 2.28 0.00; Cu -2.74 0.04 0.04; Ru 0.29 -2.14 2.37; Ru 2.20 -0.36 2.38; Cu 2.45 -1.34 -2.04; Ru -2.24 -1.39 2.36; Cu -2.59 -1.38 -2.03; Ru 1.62 2.24 2.37; Cu -0.15 3.03 -2.08; Ru -2.84 1.17 2.35; Ru -0.91 3.00 2.36; Cu 3.74 -2.03 0.08; Cu 1.17 -3.58 -2.03; Cu 1.17 -0.64 -4.15; Cu -1.38 -3.60 -2.03; Cu 3.76 0.87 -2.07; Cu -1.35 -0.64 -4.14; Cu 2.45 3.04 -2.09; Cu -0.10 1.56 -4.16; Cu -3.87 0.85 -2.04; Cu -3.88 2.25 0.10; Cu -2.66 3.05 -2.03; Ru 0.74 -0.69 4.50; Ru 2.84 -2.89 2.34; Ru -1.55 -3.95 2.35; Ru -1.81 0.05 4.51; Ru 0.12 1.91 4.49; Cu 5.01 0.13 0.09; Cu -0.10 -2.87 -4.13; Cu 2.47 1.56 -4.16; Cu -2.63 1.58 -4.13; Cu -5.22 0.23 0.04; Ru -1.17 -2.50 4.49; Ru 2.64 1.14 4.46; Ru -4.74 -0.71 2.34; Ru 4.75 -1.07 2.36; Cu 4.96 -1.34 -2.01; Cu 2.41 -2.81 -4.10; Cu 3.70 -0.62 -4.10; Cu -2.62 -2.83 -4.08; Cu -3.85 -0.62 -4.11; Cu 1.16 3.72 -4.12; Ru 1.37 -3.23 4.46; Ru 3.27 -1.41 4.47; Ru -2.42 2.61 4.47; Ru -3.68 -1.77 4.48; Ru -5.34 1.86 2.33; Cu -0.10 0.09 -6.19; Ru -4.31 0.78 4.46; Cu 6.13 -2.13 0.09; Cu 1.15 -2.11 -6.18; Ru -0.31 0.43 6.62; Cu 2.43 0.08 -6.18; Cu -1.37 -2.11 -6.16; Cu 1.18 2.27 -6.19; Cu -2.62 0.10 -6.17; Cu -1.36 2.29 -6.18; Cu -5.14 1.55 -4.13; Cu -6.44 2.33 0.06; Ru 0.32 -2.14 6.63; Ru 2.22 -0.30 6.61; Cu 4.94 -2.81 -4.10; Ru -2.20 -1.41 6.65; Ru 1.59 2.24 6.62; Ru -2.84 1.16 6.64; Ru -0.95 2.98 6.64; Cu 3.68 -2.10 -6.16; Ru 5.80 -2.12 4.48; Cu -3.89 2.29 -6.18; Ru 2.84 -2.86 6.63; Ru -1.58 -3.97 6.65; Cu 4.96 0.09 -6.15; Cu -5.13 0.09 -6.18; Ru -4.74 -0.67 6.63; Ru 4.74 -1.03 6.65; Ru -6.84 1.52 4.46; Cu -0.11 -1.38 -8.23; Cu 1.17 0.81 -8.24; Cu -1.36 0.84 -8.23; Cu 2.40 -1.39 -8.23; Cu -2.63 -1.37 -8.20; Ru -5.37 1.88 6.63; Cu -0.09 3.01 -8.22; Ru 0.76 -0.68 8.73; Ru -1.76 0.05 8.74; Ru 0.08 1.87 8.73; Cu 6.22 -2.10 -6.15; Cu 3.70 0.80 -8.22; Cu -1.36 -3.58 -8.20; Cu 1.16 -3.58 -8.24; Cu 2.45 2.98 -8.23; Cu -3.88 0.81 -8.24; Cu -2.64 3.01 -8.23; Ru -1.13 -2.53 8.73; Cu -6.42 2.26 -6.18; Ru 2.63 1.19 8.73; Ru 3.26 -1.36 8.74; Ru 1.37 -3.25 8.75; Ru -2.45 2.63 8.75; Ru -3.66 -1.72 8.73; Cu 4.95 -1.38 -8.19; Ru -4.30 0.81 8.75; Cu -1.39 -0.61 -10.25; Cu 1.13 -0.65 -10.29; Cu -0.08 1.55 -10.29; Cu -0.11 -2.83 -10.26; Ru 5.74 -2.13 8.73; Cu 2.43 1.50 -10.29; Cu -2.63 1.56 -10.31; Cu 3.65 -0.70 -10.25; Cu -2.63 -2.85 -10.20; Cu 2.40 -2.86 -10.31; Cu 1.21 3.71 -10.25; Cu -0.16 0.11 10.99; Cu -1.35 3.72 -10.26; Cu -3.91 -0.67 -10.26; Ru -6.87 1.50 8.74; Cu 2.41 -0.01 10.99; Cu 1.14 -2.06 11.01; Cu 1.23 2.28 10.99; Cu -1.30 2.24 11.01; Cu -2.77 0.06 11.03; Cu -1.45 -2.02 11.13; Cu -5.14 1.52 -10.31; Cu -3.90 2.25 10.97; Cu 3.76 -2.24 11.03; Cu 4.89 -0.06 11.13; Cu -5.21 0.01 11.01; Cu -6.36 2.37 11.03; Cu 6.35 -2.11 11.13"}, "run_times": ["relaxations with the learned potential PET-MAD, which propose the guest's sites, 3 runs (108 to 139 atoms): 84 to 419 s each on 16 vCPUs (AMD EPYC, Intel Xeon).", "r²SCAN relaxation, 14 runs (108 to 139 atoms): 86 to 787 s each on 8 vCPUs (AMD EPYC, Intel Xeon).", "r²SCAN single point, with a search for lower electronic states, in the DFT code, 10 runs (108 to 139 atoms): 354 to 1,222 s each on 16 vCPUs (AMD EPYC, Intel Xeon).", "PBEsol stresses of the perfect crystal, for its lattice, in the DFT code (1 atoms): 4 s on 16 vCPUs (AMD EPYC).", "PBEsol single point, with a search for lower electronic states, in the DFT code, 2 runs (108 atoms): 314 to 319 s each on 8 vCPUs (AMD EPYC).", "RPBE stresses of the perfect crystal, for its lattice, in the DFT code (1 atoms): 5 s on 16 vCPUs (AMD EPYC).", "RPBE single point, with a search for lower electronic states, in the DFT code, 2 runs (108 atoms): 337 to 466 s each on 8 vCPUs (AMD EPYC).", "PBEsol single point, with a search for lower electronic states, in the DFT code (139 atoms): 720 s on 16 vCPUs (Intel Xeon).", "PBEsol single point, with a search for lower electronic states, in the DFT code, 3 runs (139 to 140 atoms): 26 to 39 s each on one H100.", "RPBE single point, with a search for lower electronic states, in the DFT code (139 atoms): 678 s on 16 vCPUs (AMD EPYC).", "RPBE single point, with a search for lower electronic states, in the DFT code, 2 runs (139 atoms): 28 to 43 s each on one H200.", "r²SCAN relaxation, 7 runs (139 to 140 atoms): 230 to 464 s each on 16 vCPUs (AMD EPYC, Intel Xeon).", "r²SCAN single point, with a search for lower electronic states, in the DFT code, 4 runs (139 to 140 atoms): 81 to 95 s each on one H100.", "PBEsol single point, with a search for lower electronic states, in the DFT code (139 atoms): 40 s on one H200.", "RPBE single point, with a search for lower electronic states, in the DFT code, 2 runs (139 to 140 atoms): 36 to 37 s each on one H100."]}